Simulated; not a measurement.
{"formula": "Ni7(PO4)6", "space_group": "C2/m", "property": "refractive index and optical absorption", "method": {"name": "r²SCAN+U by independent particles, moved to HSE06's gap, without excitons, local fields, phonons or spin–orbit coupling", "program": "dft", "known_error": "Our tests don't cover a spectrum that fails its checks."}, "notes": ["HSE06 can hold up moments and open a false gap in a compound that is really a metal, as many with one d electron or a mixed valence are.", "The remaining notes are on the crystal's structure and ground state.", "In our tests on oxides of divalent Mn or Ni, the gap in r²SCAN with a U was mostly too narrow, by up to 1.8 eV.", "r²SCAN+U can choose the wrong magnetic order, or give one to a crystal that really has none."], "caution": "Some of these results are doubtful; see the notes after them.", "structure": {"cell": {"a": 10.421, "b": 13.744, "c": 6.516, "beta": 103.44}, "sites": [["Ni", "2a", 0, 0, 0], ["Ni", "4g", 0, 0.3817, 0], ["Ni", "8j", 0.1664, 0.1926, 0.8162], ["P", "4i", 0.2991, 0, 0.0156], ["P", "8j", 0.091, 0.1956, 0.2831], ["O", "4i", 0.1872, 0, 0.124], ["O", "4i", 0.4393, 0, 0.1608], ["O", "8j", 0.0113, 0.1111, 0.7977], ["O", "8j", 0.0136, 0.2813, 0.7705], ["O", "8j", 0.1563, 0.182, 0.5085], ["O", "8j", 0.1908, 0.2088, 0.1433], ["O", "8j", 0.1981, 0.4065, 0.121]], "relaxed_in": "r²SCAN+U (U = 2.4 eV on Ni)", "starting_structure": "a calculated one from the Materials Project"}, "values": {"refractive_index_at_589_nm": null, "onset_of_direct_absorption_at_1_per_μm_eV": null}, "ground_state": {"method": "r²SCAN+U", "program": "dft", "energy_above_hull_meV_per_atom": 94, "magnetic_order": "antiferromagnetic", "kind_of_order_is_decided_in_this_method": false}, "notes_on_the_results": {"notes": ["The unshifted direct gap is under 0.15 eV. The dipoles grow as one over that gap, and a shift doesn't shrink them, so the absorption near the edge can be far too high. So none of the figures in these notes is given as a value.", "Optical spectrum by independent particles, in the DFT code with r²SCAN+U, without excitons, local fields, phonons or spin–orbit coupling. Every transition is moved up by 0.87 eV, which makes the least direct gap 0.95 eV, as in HSE06. The band gap in HSE06 is 0.88 eV, and without phonons nothing is absorbed between the two.", "The transition across r²SCAN+U's least direct gap is forbidden or nearly so: its Kane energy 2|p|²/m is under 0.01 eV. No transition at that point up to 3.0 eV higher has a mean Kane energy of 1 eV.", "Averaged over polarisations, absorption reaches 1 per μm (10⁴ cm⁻¹) at 0.95 eV, which is 0.06 eV above the band gap of 0.88 eV, and 10 per μm at 1.25 eV. At 589 nm (2.10 eV) it is 29 per μm.", "Some polarisation reaches 1 per μm at 0.95 eV, and at 1.12 eV all of them do, a spread of 0.17 eV. The first polarisation lies at 50° from a and the last along b, 90° apart.", "Up to 8 eV, the mean ε₂, smoothed by 0.1 eV, has peaks of 8.6 at 1.4 eV and 1.3 at 5.3 eV.", "With the ions held, the mean permittivity is 6.56 in the static limit, for a long-wave index of 2.56 and a birefringence of 1.015. At 589 nm the mean refractive index is 1.24 (1.13 nearly perpendicular to the bc plane, 1.60 along b and 1.46 at 5° from c), with a birefringence of 0.467. That photon's energy lies above the direct gap, so the index there is the real part of a complex one, and can change fast with the wavelength. The mean index doesn't rise from 656 nm to 486, where it is 1.80 and 1.32, so it has no Abbe number.", "Sunlight (AM1.5G) offers 52.1 mA/cm² above the band gap of 0.88 eV, of which a film 500 nm thick on a mirror, with no reflection at its front, absorbs 50.9 by direct transitions. With only the radiative loss of a perfect absorber with that gap, the film's efficiency would be 27.9%.", "The shift exceeds the gap that it corrects, so the strength of the absorption near the edge is uncertain. In a magnet one shift for all transitions is crude, and those within an ion's own shell, which colour many such crystals, are missing.", "The remaining notes are on the crystal's structure and ground state.", "The magnetic order is undecided, since the lowest states are too close to rank with confidence."]}, "run_times": {"this_property": ["HSE06 single point with band energies, 3 runs (74 atoms, 9 k-points, spin-polarised): from 2.1 min (bands at 2 k-points) to 5.1 min (bands at 5 k-points) on 32 vCPUs (Intel Xeon), summing to 11 min.", "PBEsol+U single point, 2 runs (74 atoms, 4 k-points, spin-polarised): 32 to 37 s each on 4 vCPUs (Intel Xeon).", "PBEsol+U search for the lowest filling of the orbitals (74 atoms, 4 k-points, spin-polarised, light settings): 78 s on 4 vCPUs (Intel Xeon).", "r²SCAN+U single point with independent-particle optics (74 atoms, 108 k-points, 54-point k-mesh for the optics, 572 bands, k·p interpolation between the k-points, spin-polarised): 4.3 min on 16 vCPUs (AMD EPYC).", "r²SCAN+U single point with independent-particle optics (74 atoms, 108 k-points, 1 k-point for the optics, 153 empty bands, spin-polarised): 14 min on 16 vCPUs (Intel Xeon).", "Together these used 11 vCPU-hours."]}}